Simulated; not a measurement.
{"formula": "Co3Si", "space_group": "I4/mcm", "property": "magnetic ground state among collinear orders", "method": {"name": "r²SCAN", "program": "dft", "known_error": "On metals of V to Ni other than oxides and halides in our tests, it told rightly whether a magnet has a net moment or is an antiferromagnet in 82 of 96, made strong magnets' net moments 14% too large on average, and gave moments to 13 of 22 that have no magnetic order. Its competing phases and elements may have used any of our builds. Put on one zero, their energies agreed within 0.13 meV per atom in nine of ten, but about one magnetic run in fifty ended in another state."}, "notes": ["The moments are spins alone, and a site's is that within a sphere whose radius is about 0.4 of its atom's shortest bond.", "A label such as Co1 counts that element's sites, in the structure's order.", "Moments that are too large can reverse the polarisation's sign, as they do in iron.", "r²SCAN puts the magnetic metals Cr, Fe and Co too low in energy beside many of their compounds, so one that has been made can seem unstable, most of all where that element is among its competing phases.", "In our tests r²SCAN made most magnetic metals' net moments too large, a few by over half. A weak moment can be several times too large, and even a large one may not be real."], "caution": "Some of these results are doubtful; see the notes after them.", "values": {"magnetic_order": "ferrimagnetic", "kind_of_order_is_decided_in_this_method": false, "net_moment_μB_per_formula_unit": 0.94, "magnetisation_T": 0.26, "site_moments_μB": {"Co1": 0.8, "Co2": [1.56, -1.34]}, "spin_polarisation_at_fermi_level_percent": -46, "list_of_orders": [{"order": "parallel spins", "energy_meV_per_magnetic_atom": 0}, {"order": "spins opposed in none of the Co2–Co2 pairs at 2.43 Å, half of the Co1–Co2 pairs at 2.51 Å, all of the Co1–Co1 pairs at 3.39 Å and all of the Co2–Co2 pairs at 3.69 Å", "energy_meV_per_magnetic_atom": 7.0}, {"order": "spins opposed in none of the Co2–Co2 pairs at 2.43 Å and all at 3.69 Å (1.4 μB on only 2/3 of the Co)", "energy_meV_per_magnetic_atom": 11.9}, {"order": "spins opposed in all of the Co2–Co2 pairs at 2.43 Å, half of the Co1–Co2 pairs at 2.51 Å, all of the Co1–Co1 pairs at 3.39 Å and all of the Co2–Co2 pairs at 3.69 Å (0.6 to 1.1 μB on Co)", "energy_meV_per_magnetic_atom": 101}]}, "structure": {"cell": {"a": 4.777, "c": 7.423}, "sites": [["Co", "4a", 0, 0, 0.25], ["Co", "8h", 0.213, 0.713, 0], ["Si", "4b", 0, 0.5, 0.25]], "relaxed_in": "r²SCAN", "starting_structure": "a calculated one from the Alexandria database"}, "ground_state": {"method": "r²SCAN", "program": "dft", "energy_above_hull_meV_per_atom": 107}, "notes_on_the_results": {"notes": ["By their coarse meshes of k-points, the list's energies can be several meV off.", "The polarisation is averaged over about 0.1 eV, and is negative since it favours the minority spin.", "The crystal lies 107 meV per atom above another structure of this formula, one built by analogy with a form of Fe₃Si, in space group Fm-3m.", "The magnetic order is undecided, since the lowest states are too close to rank with confidence. One of them has a net moment of 3.2 μB per formula unit, and the values are for another. Spins are parallel out to 2.41 Å, and opposed in half of the Co1–Co2 pairs at 2.52 Å and in none of the Co2–Co2 pairs at 2.88 Å.", "This is the lowest state found from 13 collinear starts. The list's distances and energies, per Co, are from rougher runs with fewer k-points, on the structure relaxed from parallel spins. The order that ends lowest has none of Co2–Co2 at 2.43 Å, half of Co1–Co2 at 2.51 Å, none of Co1–Co1 at 3.39 Å and all of Co2–Co2 at 3.69 Å opposed. With the two compared states relaxed and with the full k-points, this state lies 3.6 meV per Co below parallel spins. The list leaves out further states, from +69 up.", "In its magnetic order, a distortion shifts atoms by up to 0.02 Å, which is averaged out in the structure that is given."]}}